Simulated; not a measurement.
{"molecule": "AlMe2(tBu)", "what": "The cross section and rate for the ionisation of (tert-butyl)dimethylaluminium by electrons, with its polarisability, in the gas", "formula": "C6H15Al", "ligands": {"Me": "methyl", "tBu": "tert-butyl"}, "about": "Each species is calculated as one molecule in vacuum, in its lowest form found. Molecules are chosen to fill series, and some have never been made.", "series": ["The ions of MMe2(tBu), in the gas", "The ions of Al(tBu)X2, in the gas", "The ions of AlMe2X, in the gas", "The ions of AlMeₙ(tBu), in the gas", "The ions of AlMe₃₋ₙ(tBu)ₙ, in the gas"], "method": {"structure": "The lowest form found of the neutral, a singlet, from starts that the learned potential OrbMol-v2 proposed. It was relaxed in ωB97X-D3(BJ), in PySCF.", "cross_section": "The binary-encounter-Bethe (BEB) model of Kim and Rudd (Phys. Rev. A 50, 3954), a formula with no fitted constant, on the binding and kinetic energies of Hartree–Fock orbitals from PySCF 2.15.1. Those are in def2-TZVP. The level with the largest share (98%) of the orbital that ωB97X-D3(BJ)'s ion lacks is moved to ωB97M-V's vertical ionisation energy, as is any that lies above that, and the others keep Hartree–Fock's energies, which are often too deep. The rates depend strongly on those levels, so they're rougher than the peak. It's the total over all the ions that a collision gives, but leaves out excitation followed by autoionisation. Orbitals of like energies are listed together. Atoms beyond Ne have that basis uncontracted, and SBKJC core potentials, after Huo and Kim (Chem. Phys. Lett. 319, 576). Ionisation from those cores is left out.", "on_G₀W₀'s_levels": "The same sum, on ωB97X-D3(BJ)'s orbitals in that basis, with their binding energies from PySCF's G₀W₀ (density-fitted, by analytic continuation), and with no level moved. Each estimates a band of the photoelectron spectrum, without spin–orbit coupling, though beyond about 20 eV a real band often breaks up into satellites. Levels that DFT puts deeper than 40 eV only keep DFT's energies, and are marked so. A level's make-up is Löwdin's, in the free atoms' orbitals.", "dipole_and_polarisability": "ωB97M-V without its VV10 term, in PySCF, with all electrons in x2c-TZVPPall and diffuse functions. The polarisability is the electronic part alone, from the dipole in small static fields."}, "checks_against_measurements": ["On 13 measured peak cross sections of main-group molecules (etchants, CO2 and halides of Si, Ga, Ge and Sn), BEB on Hartree–Fock's levels is off by a mean of 1.54 Å² (20.6%), and it misses the limits that were set beforehand (20% in values, 50% in their differences, and 85% of those with the right sign). Its mean signed error is -9.8%, and its largest is 3.71 Å². Its differences between related molecules are 38% off, and 10 of the 11 that are clearly not zero have the right sign. On those 13, BEB on G₀W₀'s levels is off by 22.7%, and misses the limits too. On 7 more (alcohols, oxides of nitrogen and C2H2), which are too few to judge, the two are off by 12.5% and 20.6%, or 16.1% and 19.5% with a rough value for SiMe4.", "The rates, and the cross sections away from the peak, aren't checked.", "On 240 measured photoelectron bands up to 20 eV, of 50 small closed-shell molecules with no metal (matched in order), G₀W₀ is off by a mean of 0.24 eV (1.6%) and at most 1.0 eV, which passes the limit of 3% that was set beforehand. On 58 measured first bands of closed shells, many with heavy atoms, G₀W₀ is off by a mean of 0.15 eV (1.3%) and at most 0.5 eV, which passes the limit of 3% that was set beforehand. Radicals' aren't checked.", "On 16 measured polarisabilities (of hydrides, halides, three metallocenes and OsO4), ωB97M-V is off by a mean of 0.31 Å³ (3.6%), which passes the limit of 6% that was set beforehand, as do its trends. It had no case like this one, so this counts as unchecked."], "vertical_ionisation_energy_eV": {"ωB97M-V": 8.53, "PBE0-D3(BJ)": 8.29, "r²SCAN-D4": 8.14, "B2GP-PLYP-D3(BJ)": 8.48, "CCSD(T)": 8.63}, "Hartree–Fock_orbitals_[binding_eV,kinetic_eV,electrons]": [[9.5, 30.6, 2, "moved to the ionisation energy"], [10.7, 27.7, 2], [12.4, 34.0, 4], [13.3, 21.6, 2], [13.8, 28.1, 2], [14.2, 26.0, 6], [14.6, 24.7, 6], [15.9, 25.3, 4], [16.8, 22.1, 2], [20.0, 33.7, 2], [24.8, 32.7, 6], [25.1, 34.4, 2], [29.0, 33.9, 2], [304.8, 435.9, 12]], "BEB_cross_section_Å²": {"10 eV": 0.297, "12 eV": 0.856, "15 eV": 2.54, "20 eV": 7.24, "30 eV": 13.8, "50 eV": 19.1, "70 eV": 20.0, "100 eV": 19.3, "200 eV": 15.0, "500 eV": 8.63, "1000 eV": 5.19}, "its_peak": {"eV": 70, "Å²": 20.0}, "BEB_rate_coefficient_for_Maxwellian_electrons_m³_per_s": {"kT = 2 eV": {"value": 5.2e-16, "with_the_methods'_highest_and_lowest_ionisation_energies": [5e-16, 6.2e-16]}, "kT = 3 eV": {"value": 4e-15, "with_the_methods'_highest_and_lowest_ionisation_energies": [3.9e-15, 4.4e-15]}, "kT = 5 eV": {"value": 2.6e-14, "with_the_methods'_highest_and_lowest_ionisation_energies": [2.6e-14, 2.7e-14]}, "kT = 10 eV": {"value": 1.4e-13, "with_the_methods'_highest_and_lowest_ionisation_energies": [1.4e-13, 1.4e-13]}}, "on_G₀W₀'s_levels": {"G₀W₀_levels_[binding_eV,kinetic_eV,electrons,make-up]": [[8.9, 31.3, 2, "66% C 2p"], [10.1, 28.5, 2, "77% C 2p"], [11.6, 34.6, 4, "75% C 2p, 22% H 1s"], [12.5, 21.9, 2, "65% C 2p, 20% Al 3s"], [13.0, 28.9, 2, "56% C 2p, 42% H 1s"], [13.5, 26.8, 6, "60% C 2p, 38% H 1s"], [13.8, 25.0, 6, "60% C 2p, 36% H 1s"], [14.9, 25.9, 4, "68% C 2p, 29% H 1s"], [15.6, 22.4, 2, "69% C 2p, 23% H 1s"], [17.9, 34.5, 2, "40% C 2p, 30% C 2s"], [21.8, 32.8, 4, "51% C 2s, 38% H 1s"], [22.1, 35.0, 4, "48% C 2s, 34% H 1s"], [24.9, 34.5, 2, "64% C 2s"], [278.9, 435.5, 12, "99% C 1s", "DFT's"]], "BEB_cross_section_Å²": {"10 eV": 0.208, "12 eV": 0.909, "15 eV": 3.25, "20 eV": 8.6, "30 eV": 15.9, "50 eV": 21.3, "70 eV": 22.1, "100 eV": 21.1, "200 eV": 16.3, "500 eV": 9.32, "1000 eV": 5.59}, "its_peak": {"eV": 68, "Å²": 22.1}, "BEB_rate_coefficient_for_Maxwellian_electrons_m³_per_s": {"kT = 2 eV": 5.8e-16, "kT = 3 eV": 4.7e-15, "kT = 5 eV": 3.1e-14, "kT = 10 eV": 1.6e-13}, "agreement": "Its first level, at 8.85 eV, is 4% above ωB97M-V's vertical ionisation energy. Its peak is 10% above that on Hartree–Fock's levels, and its rate at kT = 3 eV is 16% above theirs."}, "in_ωB97M-V": {"dipole_moment_D": 0.23, "mean_polarisability_Å³": 15.4}, "atoms_in_ωB97X-D3(BJ)_Å": "Al 0.000 0.000 0.000; C 0.894 1.343 1.107; H 0.670 2.365 0.752; H 1.989 1.231 1.140; H 0.524 1.296 2.147; C 0.948 -1.518 -0.789; H 0.623 -2.464 -0.318; H 0.717 -1.620 -1.864; H 2.044 -1.459 -0.684; C -1.959 1.041 -1.706; C -1.916 0.224 -0.401; C -2.604 -1.129 -0.630; C -2.638 1.002 0.707; H -1.455 0.520 -2.540; H -1.480 2.031 -1.593; H -3.003 1.225 -2.027; H -2.104 -1.716 -1.419; H -2.609 -1.748 0.284; H -3.659 -0.995 -0.938; H -2.643 0.450 1.663; H -2.165 1.980 0.898; H -3.695 1.196 0.438", "run_times": ["ωB97X-D3(BJ) relaxations of a neutral species, with its vibrations, and its single points in four functionals and with spin–orbit coupling, and its ions at that structure, its Hartree–Fock orbitals and its dipole in small fields, in PySCF (22 atoms): 648 s on 8 vCPUs (AMD EPYC).", "ωB97X-D3(BJ) single points of a neutral and its cation, with the neutral's Hartree–Fock orbitals and G0W0 levels, in PySCF (22 atoms): 108 s on 8 vCPUs (AMD EPYC)."]}